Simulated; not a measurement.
{"formula": "Cs2NaNbBr6", "space_group": "Fm-3m", "property": "magnetic ground state among collinear orders", "method": {"name": "r²SCAN+rVV10", "program": "dft", "known_error": "On insulators without a U in our tests, it told rightly whether a magnet has a net moment or is an antiferromagnet in 124 of 135, missed measured ordered moments by 0.4 μB on average, and gave an order to 9 of 22 that really have none. Its competing phases and elements may have used any of our builds. Put on one zero, their energies agreed within 0.13 meV per atom in nine of ten, but about one magnetic run in fifty ended in another state."}, "notes": ["The moments are spins alone, and a site's is that within a sphere whose radius is about 0.4 of its atom's shortest bond. That holds only a third to three quarters of a 4d or 5d ion's spin.", "Without a U, the gap in r²SCAN+rVV10 of a compound with moments on an open d shell can be several times too narrow."], "caution": "Some of these results are doubtful; see the notes after them.", "structure": {"cell": {"a": 10.968}, "sites": [["Cs", "8c", 0.25, 0.25, 0.25], ["Na", "4a", 0, 0, 0], ["Nb", "4b", 0.5, 0.5, 0.5], ["Br", "24e", 0.2595, 0, 0]], "relaxed_in": "r²SCAN+rVV10", "starting_structure": "a calculated one from the Alexandria database"}, "values": {"magnetic_order": "antiferromagnetic", "kind_of_order_is_decided_in_this_method": false, "net_moment_μB_per_formula_unit": 0.0, "site_moments_μB": {"Nb": [1.35, -1.35]}, "list_of_orders_from_another_structure_or_filling": [{"order": "the ground state's order (spins opposed in 2/3 of the Nb–Nb pairs at 7.76 Å)", "energy_meV_per_magnetic_atom": -0.1}, {"order": "parallel spins", "energy_meV_per_magnetic_atom": 0}, {"order": "spins opposed in half of the Nb–Nb pairs at 7.76 Å", "energy_meV_per_magnetic_atom": 2.1}]}, "ground_state": {"method": "r²SCAN+rVV10", "program": "dft", "energy_above_hull_meV_per_atom": 26}, "notes_on_the_results": {"notes": ["By their coarse meshes of k-points, the list's energies can be several meV off.", "The runs in the list of orders had another structure, spin state or filling of the orbitals than the ground state, so their energies don't measure the coupling of its spins.", "The magnetic order is undecided, since the lowest states are too close to rank with confidence. One of them has a net moment of 2.0 μB per formula unit, and the values are for another. Spins are opposed in 2/3 of the Nb–Nb pairs at 7.76 Å and in none at 10.97 Å. The spins form alternating (100) layers, 5.5 Å apart. With its spins parallel, the net moment is 2.00 μB per formula unit, which counts the spin outside the spheres too.", "This is the lowest state found from 12 collinear starts. The list's distances and energies, per Nb, are from rougher runs with fewer k-points, on one structure close to the final one. With the two compared states relaxed and with the full k-points, this state lies 0.7 meV per Nb below parallel spins. In the rougher runs, an opposed order at −0.1 meV per Nb has a gap in r²SCAN+rVV10 that is 0.20 eV wider than parallel spins'.", "Parallel spins gain 114 meV per Nb on leaving the crystal's symmetry, under which the electrons share a degenerate level's orbitals equally. That comes from filling some of those orbitals rather than others, together with the distortion, and mostly from the filling if the atoms hardly move. The comparison of the orders allows for it.", "A distortion to a lower symmetry strains the crystal by up to 0.2%, which is averaged out in the structure that is given."]}}